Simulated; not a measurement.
{"formula": "Gd2TiO5", "space_group": "Pnma", "property": "a calculation that gave no result", "of": {"calculation": "a core-hole calculation", "settings": {"element": "Gd", "functional": "hse06"}}, "method": {"name": "a core-hole calculation in HSE06, for the crystal as relaxed in r²SCAN", "program": "dft"}, "notes": ["The remaining notes are on the crystal's structure and ground state.", "In a wide-gap oxide of Ti, V, Nb, Ta, Mo or W, the gap in r²SCAN is typically 0 to 15% below the measured edge of absorption, by our tests.", "r²SCAN can choose the wrong magnetic order, or give one to a crystal that really has none."], "caution": "The crystal's structure or ground state is in some doubt; see the notes after the results.", "structure": {"cell": {"a": 10.486, "b": 3.744, "c": 11.336}, "sites": [["Gd", "4c", 0.1117, 0.25, 0.2222], ["Gd", "4c", 0.1368, 0.25, 0.5562], ["Ti", "4c", 0.177, 0.25, 0.8792], ["O", "4c", 0.0122, 0.25, 0.8447], ["O", "4c", 0.224, 0.25, 0.0405], ["O", "4c", 0.2601, 0.25, 0.73], ["O", "4c", 0.2651, 0.25, 0.3819], ["O", "4c", 0.4932, 0.25, 0.1046]], "relaxed_in": "r²SCAN", "starting_structure": "a calculated one from the Materials Project"}, "ground_state": {"method": "r²SCAN", "program": "dft", "energy_above_hull_meV_per_atom": 0, "magnetic_order": "antiferromagnetic", "kind_of_order_is_decided_in_this_method": false}, "notes_on_the_results": {"notes": ["The supercell needed more memory than a run is given here.", "The remaining notes are on the crystal's structure and ground state.", "Learned potentials relaxed some other structures of this formula and put them higher, and DFT didn't calculate them, so one may still be lower.", "The magnetic order is undecided, since the lowest states are too close to rank with confidence.", "The gap depends on the order: in r²SCAN and on the same k-points, another state, with a net moment of 3.5 μB per formula unit, has a gap that is 0.05 eV narrower."]}, "run_times": {"this_calculation": ["HSE06 single point (32 atoms, 12 k-points, spin-polarised): 2.0 min on 16 vCPUs (AMD EPYC).", "PBEsol DFPT permittivity and Born charges with their ground state (32 atoms, 24 k-points, 128-point k-mesh for the field's response in a reduced basis, spin-polarised): 8.6 min on 16 vCPUs (AMD EPYC).", "pydefect, image-charge correction: 2 s on 4 vCPUs (AMD EPYC).", "HSE06 ΔSCF core-level binding energy from a ground state and a core-hole run, out of memory (96 atoms, 4 k-points, spin-polarised): 21 s on 32 vCPUs (AMD EPYC).", "Together these used 3.0 vCPU-hours."]}}